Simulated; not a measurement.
{"formula": "Y2MnZnC", "space_group": "P4/mmm", "property": "magnetic ground state among collinear orders", "method": {"name": "r²SCAN", "program": "dft", "known_error": "On metals of V to Ni other than oxides and halides in our tests, it told rightly whether a magnet has a net moment or is an antiferromagnet in 82 of 96, made strong magnets' net moments 14% too large on average, and gave moments to 13 of 22 that have no magnetic order. Its competing phases and elements may have used any of our builds. Put on one zero, their energies agreed within 0.13 meV per atom in nine of ten, but about one magnetic run in fifty ended in another state."}, "notes": ["The moments are spins alone, and a site's is that within a sphere whose radius is about 0.4 of its atom's shortest bond.", "Plain r²SCAN's moments in the antiferromagnetic metals that we tested were about right where the measured ones are large, but 1 to 2 μB too high where those are about 2 μB or less. Plain r²SCAN also gives moments, small or large, to many metals that have no magnetic order."], "caution": "Some of these results are doubtful; see the notes after them.", "values": {"magnetic_order": "antiferromagnetic", "kind_of_order_is_decided_in_this_method": true, "net_moment_μB_per_formula_unit": 0.0, "site_moments_μB": {"Mn": [2.94, -2.94], "Zn": [0.08, -0.08]}, "list_of_orders": [{"order": "the ground state's order (spins opposed in all of the Mn–Mn pairs at 3.92 Å and none at 4.96 Å)", "energy_meV_per_magnetic_atom": -245}, {"order": "spins opposed in all of the Mn–Mn pairs at 3.92 Å and all at 4.96 Å", "energy_meV_per_magnetic_atom": -210}, {"order": "spins opposed in all of the Mn–Mn pairs at 3.92 Å and half at 4.96 Å", "energy_meV_per_magnetic_atom": -151}, {"order": "parallel spins", "energy_meV_per_magnetic_atom": 0}]}, "structure": {"cell": {"a": 4.943, "c": 3.912}, "sites": [["Y", "2e", 0, 0.5, 0.5], ["Mn", "1a", 0, 0, 0], ["Zn", "1c", 0.5, 0.5, 0], ["C", "1b", 0, 0, 0.5]], "relaxed_in": "r²SCAN", "starting_structure": "a calculated one from the Alexandria database"}, "ground_state": {"method": "r²SCAN", "program": "dft", "energy_above_hull_meV_per_atom": 0}, "notes_on_the_results": {"notes": ["By their coarse meshes of k-points, the list's energies can be several meV off.", "Spins are opposed in all of the Mn–Mn pairs at 3.91 Å and in none at 4.94 Å. The spins form alternating (001) layers, 3.9 Å apart.", "This is the lowest state found from six collinear starts. The list's distances and energies, per Mn, are from rougher runs with fewer k-points, on the structure relaxed from parallel spins. With the two compared states relaxed and with the full k-points, this state lies 246 meV per Mn below parallel spins. The list leaves out further states, from +23 up."]}}